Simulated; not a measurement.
{"series": "Responses to fields and strains: Fluorite oxides with 1 Si on cation sites and 1 uncompensated anion vacancy, in a cell of 32 formula units, stress-free", "what_changes": "the host", "about": "These values are gathered from the members' own records, and the series may have further members that aren't given here. A pair of members is compared in the methods that have both. The methods disagree on it if two put it in opposite orders, each by more than any stated margin, and it's otherwise too close to tell if one is within that margin. Signs are counted likewise. A percentage is null where the mean size is within the margin. Agreement between methods doesn't show that they're right.", "quantities": [{"quantity": "the polar phase's mean static permittivity", "methods_and_checks": ["DFT, for one domain at 0 K, from structures that the learned potential PET-MAD proposed. Each functional has its own relaxations. Against measurements, the static permittivity of stress-free cells in r²SCAN+rVV10 had errors of −31 to +145% (8 values) in HfO2 and its alloys and −11 to +27% (6 values) in ZrO2 and its alloys."], "members": [{"member": "Hf0.5Zr0.5O2", "r²SCAN+rVV10": 22.9, "r²SCAN": 23.6, "PBEsol": 24.3, "LDA": 23.0, "HSE06": 22.7}, {"member": "HfO2", "r²SCAN+rVV10": 21.5, "r²SCAN": 22.4, "PBEsol": 22.7, "LDA": 21.5, "HSE06": 21.6}, {"member": "ZrO2", "r²SCAN+rVV10": 25.8, "r²SCAN": 26.2, "PBEsol": 26.7, "LDA": 25.0, "HSE06": 25.0}], "agreement": {"margin": 0.2, "all methods": {"on_each_member's_sign": {"agree": 3, "disagree": 0}, "on_each_pair's_order": {"agree": 3, "disagree": 0}}, "r²SCAN against r²SCAN+rVV10": {"on_each_member's_sign": {"agree": 3, "disagree": 0}, "on_each_pair's_order": {"agree": 3, "disagree": 0}, "mean_difference": 0.667, "mean_absolute_difference_as_percent_of_the_mean_size": 2.8, "mean_absolute_difference_in_changes_between_members_as_percent_of_their_mean_size": 11.6}, "PBEsol against r²SCAN+rVV10": {"on_each_member's_sign": {"agree": 3, "disagree": 0}, "on_each_pair's_order": {"agree": 3, "disagree": 0}, "mean_difference": 1.17, "mean_absolute_difference_as_percent_of_the_mean_size": 5.0, "mean_absolute_difference_in_changes_between_members_as_percent_of_their_mean_size": 11.6}, "LDA against r²SCAN+rVV10": {"on_each_member's_sign": {"agree": 3, "disagree": 0}, "on_each_pair's_order": {"agree": 3, "disagree": 0}, "mean_difference": -0.233, "mean_absolute_difference_as_percent_of_the_mean_size": 1.3, "mean_absolute_difference_in_changes_between_members_as_percent_of_their_mean_size": 20.9}, "HSE06 against r²SCAN+rVV10": {"on_each_member's_sign": {"agree": 3, "disagree": 0}, "on_each_pair's_order": {"agree": 3, "disagree": 0}, "mean_difference": -0.3, "mean_absolute_difference_as_percent_of_the_mean_size": 1.6, "mean_absolute_difference_in_changes_between_members_as_percent_of_their_mean_size": 20.9}}}, {"quantity": "the polar phase's e33, in C/m²", "methods_and_checks": ["DFT, for one domain at 0 K, from structures that the learned potential PET-MAD proposed. Each functional has its own relaxations. Signs are for an axis along the polarisation, as counted from the fluorite structure. This quantity wasn't checked against measurements in HfO2 or ZrO2."], "members": [{"member": "Hf0.5Zr0.5O2", "r²SCAN+rVV10": -1.25, "r²SCAN": -1.13, "PBEsol": -1.16, "LDA": -1.34, "HSE06": -1.12}, {"member": "HfO2", "r²SCAN+rVV10": -1.51, "r²SCAN": -1.39, "PBEsol": -1.47, "LDA": -1.59, "HSE06": -1.39}, {"member": "ZrO2", "r²SCAN+rVV10": -1.77, "r²SCAN": -1.63, "PBEsol": -1.7, "LDA": -1.96, "HSE06": -1.53}], "agreement": {"margin": 0.015, "all methods": {"on_each_member's_sign": {"agree": 3, "disagree": 0}, "on_each_pair's_order": {"agree": 3, "disagree": 0}}, "r²SCAN against r²SCAN+rVV10": {"on_each_member's_sign": {"agree": 3, "disagree": 0}, "on_each_pair's_order": {"agree": 3, "disagree": 0}, "mean_difference": 0.127, "mean_absolute_difference_as_percent_of_the_mean_size": 8.4, "mean_absolute_difference_in_changes_between_members_as_percent_of_their_mean_size": 3.8}, "PBEsol against r²SCAN+rVV10": {"on_each_member's_sign": {"agree": 3, "disagree": 0}, "on_each_pair's_order": {"agree": 3, "disagree": 0}, "mean_difference": 0.0667, "mean_absolute_difference_as_percent_of_the_mean_size": 4.4, "mean_absolute_difference_in_changes_between_members_as_percent_of_their_mean_size": 9.6}, "LDA against r²SCAN+rVV10": {"on_each_member's_sign": {"agree": 3, "disagree": 0}, "on_each_pair's_order": {"agree": 3, "disagree": 0}, "mean_difference": -0.12, "mean_absolute_difference_as_percent_of_the_mean_size": 7.9, "mean_absolute_difference_in_changes_between_members_as_percent_of_their_mean_size": 21.2}, "HSE06 against r²SCAN+rVV10": {"on_each_member's_sign": {"agree": 3, "disagree": 0}, "on_each_pair's_order": {"agree": 3, "disagree": 0}, "mean_difference": 0.163, "mean_absolute_difference_as_percent_of_the_mean_size": 10.8, "mean_absolute_difference_in_changes_between_members_as_percent_of_their_mean_size": 23.1}}}, {"quantity": "the polar phase's d33 with its plane clamped, in pm/V", "methods_and_checks": ["DFT, for one domain at 0 K, from structures that the learned potential PET-MAD proposed. Each functional has its own relaxations. Signs are for an axis along the polarisation, as counted from the fluorite structure. This quantity wasn't checked against measurements in HfO2 or ZrO2."], "members": [{"member": "Hf0.5Zr0.5O2", "r²SCAN+rVV10": -3.37, "r²SCAN": -3.04, "PBEsol": -3.26, "LDA": -3.65, "HSE06": -2.92}, {"member": "HfO2", "r²SCAN+rVV10": -3.85, "r²SCAN": -3.52, "PBEsol": -3.91, "LDA": -4.1, "HSE06": -3.51}, {"member": "ZrO2", "r²SCAN+rVV10": -4.93, "r²SCAN": -4.51, "PBEsol": -4.89, "LDA": -5.48, "HSE06": -4.08}], "agreement": {"margin": 0.05, "all methods": {"on_each_member's_sign": {"agree": 3, "disagree": 0}, "on_each_pair's_order": {"agree": 3, "disagree": 0}}, "r²SCAN against r²SCAN+rVV10": {"on_each_member's_sign": {"agree": 3, "disagree": 0}, "on_each_pair's_order": {"agree": 3, "disagree": 0}, "mean_difference": 0.36, "mean_absolute_difference_as_percent_of_the_mean_size": 8.9, "mean_absolute_difference_in_changes_between_members_as_percent_of_their_mean_size": 5.8}, "PBEsol against r²SCAN+rVV10": {"on_each_member's_sign": {"agree": 3, "disagree": 0}, "on_each_pair's_order": {"agree": 3, "disagree": 0}, "mean_difference": 0.03, "mean_absolute_difference_as_percent_of_the_mean_size": 1.7, "mean_absolute_difference_in_changes_between_members_as_percent_of_their_mean_size": 10.9}, "LDA against r²SCAN+rVV10": {"on_each_member's_sign": {"agree": 3, "disagree": 0}, "on_each_pair's_order": {"agree": 3, "disagree": 0}, "mean_difference": -0.36, "mean_absolute_difference_as_percent_of_the_mean_size": 8.9, "mean_absolute_difference_in_changes_between_members_as_percent_of_their_mean_size": 19.2}, "HSE06 against r²SCAN+rVV10": {"on_each_member's_sign": {"agree": 3, "disagree": 0}, "on_each_pair's_order": {"agree": 3, "disagree": 0}, "mean_difference": 0.547, "mean_absolute_difference_as_percent_of_the_mean_size": 13.5, "mean_absolute_difference_in_changes_between_members_as_percent_of_their_mean_size": 32.7}}}, {"quantity": "the tetragonal phase's mean static permittivity", "methods_and_checks": ["DFT, for one domain at 0 K, from structures that the learned potential PET-MAD proposed. Each functional has its own relaxations. Against measurements, the static permittivity of stress-free cells in r²SCAN+rVV10 had errors of −31 to +145% (8 values) in HfO2 and its alloys and −11 to +27% (6 values) in ZrO2 and its alloys."], "members": [{"member": "Hf0.5Zr0.5O2", "r²SCAN+rVV10": 49.9, "r²SCAN": 72.9, "PBEsol": 50.6, "LDA": 36.8, "HSE06": 62.6}, {"member": "HfO2", "note": "In r²SCAN and HSE06 the tetragonal cell has distorted with the cell's own period, and only 44% of the Hf and Zr that could have eight bonds keep them. That can halve its permittivity. The other methods are in a less distorted form. In r²SCAN+rVV10 the tetragonal cell would deform if it were wholly free, so its permittivity is only that of a held cell. The other methods weren't tested for that. The tetragonal phase's ions don't respond linearly to fields of ±1 MV/cm in r²SCAN+rVV10, so its linear values may hold only for much smaller ones.", "PBEsol": 69.2, "LDA": 42.0, "HSE06": 29.5}, {"member": "ZrO2", "r²SCAN+rVV10": 40.6, "r²SCAN": 46.6, "PBEsol": 42.5, "LDA": 33.2, "HSE06": 43.9}]}, {"quantity": "the monoclinic phase's mean static permittivity", "methods_and_checks": ["DFT, for one domain at 0 K, from structures that the learned potential PET-MAD proposed. Each functional has its own relaxations. Against measurements, the static permittivity of stress-free cells in r²SCAN+rVV10 had errors of −31 to +145% (8 values) in HfO2 and its alloys and −11 to +27% (6 values) in ZrO2 and its alloys."], "members": [{"member": "Hf0.5Zr0.5O2", "note": "Its own record lists a doubt. In LDA the monoclinic phase's gap is under 0.6 eV, where a functional's error in the gap can weigh heavily on the responses.", "r²SCAN+rVV10": 18.4, "r²SCAN": 18.6, "PBEsol": 19.4, "LDA": 19.2, "HSE06": 17.9}, {"member": "HfO2", "r²SCAN+rVV10": 17.4, "r²SCAN": 17.8, "PBEsol": 18.4, "LDA": 17.6, "HSE06": 17.2}, {"member": "ZrO2", "r²SCAN+rVV10": 19.2, "r²SCAN": 19.5, "PBEsol": 20.1, "LDA": 19.2, "HSE06": 18.7}], "agreement": {"margin": 0.2, "all methods": {"on_each_member's_sign": {"agree": 3, "disagree": 0}, "on_each_pair's_order": {"agree": 2, "disagree": 0, "too_close_to_tell": 1}}, "r²SCAN against r²SCAN+rVV10": {"on_each_member's_sign": {"agree": 3, "disagree": 0}, "on_each_pair's_order": {"agree": 3, "disagree": 0}, "mean_difference": 0.3, "mean_absolute_difference_as_percent_of_the_mean_size": 1.6, "mean_absolute_difference_in_changes_between_members_as_percent_of_their_mean_size": 11.1}, "PBEsol against r²SCAN+rVV10": {"on_each_member's_sign": {"agree": 3, "disagree": 0}, "on_each_pair's_order": {"agree": 3, "disagree": 0}, "mean_difference": 0.967, "mean_absolute_difference_as_percent_of_the_mean_size": 5.3, "mean_absolute_difference_in_changes_between_members_as_percent_of_their_mean_size": 5.6}, "LDA against r²SCAN+rVV10": {"on_each_member's_sign": {"agree": 3, "disagree": 0}, "on_each_pair's_order": {"agree": 2, "disagree": 0, "too_close_to_tell": 1}, "mean_difference": 0.333, "mean_absolute_difference_as_percent_of_the_mean_size": 1.8, "mean_absolute_difference_in_changes_between_members_as_percent_of_their_mean_size": 44.4}, "HSE06 against r²SCAN+rVV10": {"on_each_member's_sign": {"agree": 3, "disagree": 0}, "on_each_pair's_order": {"agree": 3, "disagree": 0}, "mean_difference": -0.4, "mean_absolute_difference_as_percent_of_the_mean_size": 2.2, "mean_absolute_difference_in_changes_between_members_as_percent_of_their_mean_size": 16.7}}}]}